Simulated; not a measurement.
{"formula": "Ta4SnGeC2", "space_group": "P-6m2", "property": "Bader charges", "method": {"name": "r²SCAN, with Bader's analysis of the density", "program": "our DFT code", "known_error": "In our tests on over 100 crystals, our DFT code's and VASP's mean charges of an element differed by 0.01 e in the median, and by about 0.3 e at most, in perchlorates, where our DFT code's match a calculation with all the electrons."}, "notes": ["Sites are numbered by element in the order of the structure's list, and are given only where an element's atoms differ by 0.05 e or more.", "A Bader charge is not an oxidation state: in a salt it's usually smaller, and in an alloy it also counts how the atoms share the space.", "Our own script averages the atoms' charges, and gives any maximum of the density on a bond between two like atoms of a non-metal or metalloid to those atoms.", "Electrons between the atoms, as in an electride, count as an atom's unless the density has a maximum there.", "The values leave out spin–orbit coupling.", "The remaining notes are on the crystal's structure and ground state.", "r²SCAN puts grey tin, the reference for Sn, about 0.1 eV per atom too far below white tin, the metal (against the real difference in Mehl et al., arXiv:2010.07168). So a metal's formation energy can be about 0.1 eV too high for each Sn atom, as our fit to measured intermetallics also finds, with a wide scatter. That changes its energy above the hull only where elemental Sn is a competing phase."], "structure": {"cell": {"a": 3.262, "c": 12.949}, "sites": [["Ta", "2g", 0, 0, 0.3512], ["Ta", "2h", "1/3", "2/3", 0.1758], ["Sn", "1a", 0, 0, 0], ["Ge", "1d", "1/3", "2/3", 0.5], ["C", "2i", "2/3", "1/3", 0.2624]], "relaxed_in": "r²SCAN", "starting_structure": "a calculated one from the Open Quantum Materials Database"}, "values": {"mean_charges_e": {"Ta": 1.44, "Sn": -0.7, "Ge": -1.0, "C": -2.02}, "charges_of_unlike_sites_e": {"Ta1": 1.5, "Ta2": 1.37}, "mean_basin_volumes_Å3": {"Ta": 13.4, "Sn": 23.5, "Ge": 19.3, "C": 11.5}}, "ground_state": {"method": "r²SCAN", "program": "our DFT code", "energy_above_hull_meV_per_atom": 82, "magnetic_order": "none"}, "repeats": [{"of": "Bader's analysis", "report": ["The program critic2 divided VASP's r²SCAN density of our DFT code's structure among the atoms by Bader's method.", "Bader charges, in e, as each element's mean: Ta +1.39, Sn −0.67, Ge −0.97 and C −1.96.", "Where an element's atoms differ, their charges by site are: Ta1 +1.46 and Ta2 +1.33."]}], "run_times": {"this_property": ["Our DFT code, r²SCAN single point with Bader charges (8 atoms, 900 k-points): 33 s on 4 vCPUs (AMD EPYC)."]}}